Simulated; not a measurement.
{"formula": "Li8P2Se", "space_group": "Immm", "property": "refractive index and optical absorption", "method": {"name": "r²SCAN by independent particles, moved to HSE06's gap, without excitons, local fields, phonons or spin–orbit coupling", "program": "dft", "known_error": "In our tests on 54 crystals with direct gaps over 1.2 eV, it missed the refractive index measured below the gap by 3% on average, while Abbe numbers were about a quarter too high, and absorption near the edge was often only half the measured."}, "notes": ["The onsets share the error of HSE06's gap. In our tests on 150 semiconductors to which it gave 1 to 4 eV, HSE06 missed the measured gap by 0.3 eV on average, and was up to about 1 eV too narrow in ionic ones.", "Coordinates of k are in the reciprocal axes of the conventional cell.", "The remaining notes are on the crystal's structure and ground state.", "The gap in r²SCAN is typically 20 to 30% too narrow, by our tests."], "values": {"refractive_index_at_long_wavelengths": 2.44, "electronic_permittivity": 5.97, "refractive_index_at_589_nm": 2.62, "refractive_index_at_589_nm_by_polarisation": {"along a": 2.57, "along b": 2.68, "along c": 2.62}, "birefringence_at_long_wavelengths": 0.068, "birefringence_at_589_nm": 0.101, "abbe_number": null, "onset_of_direct_absorption_at_1_per_μm_eV": 2.94, "onset_above_band_gap_eV": 0.76, "onset_of_direct_absorption_at_10_per_μm_eV": 3.81, "direct_absorption_at_589_nm_per_μm": 0, "efficiency_of_an_ideal_solar_cell_0.5_μm_thick_by_direct_absorption_percent": 4.5}, "structure": {"cell": {"a": 4.191, "b": 5.978, "c": 12.7}, "sites": [["Li", "4g", 0, 0.2864, 0], ["Li", "4i", 0, 0, 0.1815], ["Li", "8l", 0, 0.2313, 0.3421], ["P", "4j", 0.5, 0, 0.323], ["Se", "2b", 0, 0.5, 0.5]], "relaxed_in": "r²SCAN", "starting_structure": "a calculated one from the Alexandria database"}, "ground_state": {"method": "r²SCAN", "program": "dft", "energy_above_hull_meV_per_atom": 39, "magnetic_order": "none"}, "notes_on_the_results": {"notes": ["Every transition is moved up by 0.24 eV, which makes the least direct gap 2.18 eV, as in HSE06. That is also its band gap.", "The transition across r²SCAN's least direct gap, at the zone-boundary point k = (0, 0, 1), is forbidden or nearly so: its Kane energy 2|p|²/m is under 0.01 eV. The first transition at that point whose mean Kane energy is 1 eV or more lies 1.83 eV higher.", "Direct absorption that is under 1 per μm, but can still matter in a thick piece, begins at the least direct gap of 2.18 eV.", "Some polarisation reaches 1 per μm at 2.90 eV, and at 3.29 eV all of them do, a spread of 0.39 eV. By axis, it is first reached at 3.29 eV along a, 2.90 eV along b and 3.03 eV along c.", "Up to 9 eV, the mean ε₂, smoothed by 0.1 eV, has a peak of 17 at 4.9 eV.", "The mean index rises by 0.1565 from 656 to 486 nm, for an Abbe number of 10.4, which doesn't count, since the crystal absorbs at or near those wavelengths.", "Sunlight (AM1.5G) offers 11.0 mA/cm² above the band gap of 2.18 eV, of which a film 500 nm thick on a mirror, with no reflection at its front, absorbs 2.7. With only the radiative loss of a perfect absorber with that gap, a film's efficiency would be 4.5%."]}, "run_times": {"this_property": ["HSE06 single point (11 atoms, 72 k-points): 8 s on 16 vCPUs (Intel Xeon).", "r²SCAN single point with independent-particle optics (11 atoms, 120 k-points, 60-point k-mesh for the optics, 60 bands, k·p interpolation between the k-points): 20 s on 4 vCPUs (Intel Xeon).", "r²SCAN single point with independent-particle optics (11 atoms, 120 k-points, 1 k-point for the optics, 17 empty bands): 6 s on 4 vCPUs (Intel Xeon).", "Together these used 3.9 vCPU-minutes."]}}